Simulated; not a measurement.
{"formula": "K2OsO2Br4", "space_group": "I4/mmm", "property": "band gap", "method": {"name": "HSE06, without phonons or spin–orbit coupling, but for the values that name the coupling", "program": "dft", "known_error": "In our tests on 13 compounds of Ru, Rh or Os without moments, to which it gave under 2.3 eV, HSE06's gap was always wider than the measured one, by 0.35 eV on average."}, "notes": ["If this gap lies between the filled and the empty d levels of Os, excitations within that shell can absorb light far below it.", "The change that spin–orbit coupling makes to the gap is from HSE06 made self-consistent with it.", "Coordinates of k are in the reciprocal axes of the conventional cell."], "values": {"band_gap_eV": 2.94, "gap_type": "direct", "valence_top_at": "zone-boundary point k = (0.5, 0.5, 0)", "conduction_bottom_at": "zone-boundary point k = (0.5, 0.5, 0)", "least_direct_gap_eV": 2.94, "band_gap_with_spin_orbit_eV": 2.94, "least_direct_gap_with_spin_orbit_eV": 2.94}, "structure": {"cell": {"a": 7.365, "c": 8.572}, "sites": [["K", "4d", 0, 0.5, 0.25], ["Os", "2a", 0, 0, 0], ["O", "4e", 0, 0, 0.2022], ["Br", "8h", 0.2455, 0.2455, 0]], "relaxed_in": "r²SCAN+rVV10", "starting_structure": "a calculated one, made by putting other elements into a structure from the Materials Project or the Crystallography Open Database and relaxing it with the learned potential PET-OMat"}, "ground_state": {"method": "r²SCAN+rVV10", "program": "dft", "energy_above_hull_meV_per_atom": 35, "band_gap_eV": 1.95, "band_gap_with_spin_orbit_eV": 1.94, "magnetic_order": "none"}, "run_times": {"this_property": ["HSE06 single point with band energies (9 atoms, 45 k-points, bands at 4 k-points): 10 s on 16 vCPUs (Intel Xeon).", "HSE06 single point (9 atoms, 16 k-points): 8 s on 16 vCPUs (Intel Xeon).", "HSE06+SOC single point (9 atoms, 16 k-points): 28 s on 16 vCPUs (Intel Xeon).", "Together these used 12 vCPU-minutes."]}}